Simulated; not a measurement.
{"formula": "PbSmCuSe3", "space_group": "Cmcm", "property": "refractive index and optical absorption", "method": {"name": "r²SCAN+rVV10 by independent particles, moved to HSE06's gap, without excitons, local fields, phonons or spin–orbit coupling", "program": "our DFT code", "known_error": "We have no test with 4f electrons held in the core, and in our tests on 54 other crystals with direct gaps over 1.2 eV, it missed the refractive index measured below the gap by 3% on average."}, "notes": ["If p, d or f levels of Pb form a band edge, spin–orbit coupling mixes them, which can brighten a weak or forbidden transition, though not one that parity forbids, and can shrink the spread between polarisations. The 4f electrons of Sm are held in the core, so every transition from or to them is missing, and the real crystal can absorb light below these onsets.", "The onsets share the error of HSE06's gap. In our tests on 56 compounds of Tl, Pb or Bi, HSE06 without spin–orbit coupling missed the measured gap by 0.5 eV on average, and was usually too wide.", "Coordinates of k are in the reciprocal axes of the conventional cell.", "The remaining notes are on the crystal's structure and ground state.", "Sm is calculated as trivalent, with its 4f electrons held in the core, so their moment and levels are left out. Its PAW file is pslibrary's, regenerated with an added f projector that was set by agreement with VASP.", "Sm's empty 4f level may really lie below the conduction band, and narrow the gap.", "r²SCAN+rVV10 puts Cu's and Ag's filled d levels too high, so such a compound's gap is typically 0.6 to 1.1 eV too narrow, and can close.", "With spin–orbit coupling a gap in r²SCAN+rVV10 is usually too narrow, so it needn't be nearer the real one than the gap without.", "The ground state's values with spin–orbit coupling are our DFT code's without it, plus the changes that VASP finds in r²SCAN, since our DFT code can't add it with our PAW files that hold 4f electrons in the core."], "caution": "Some of these results are doubtful; see the notes after them.", "structure": {"cell": {"a": 4.07, "b": 13.465, "c": 10.732}, "sites": [["Pb", "4c", 0, 0.2428, 0.25], ["Sm", "4a", 0, 0, 0], ["Cu", "4c", 0, 0.5306, 0.25], ["Se", "4c", 0, 0.9206, 0.25], ["Se", "8f", 0, 0.3571, 0.571]], "relaxed_in": "r²SCAN+rVV10", "starting_structure": "a calculated one from the Open Quantum Materials Database"}, "values": {"refractive_index_at_long_wavelengths": 3.06, "electronic_permittivity": 9.38, "refractive_index_at_589_nm": 3.53, "refractive_index_at_589_nm_by_polarisation": {"along a": 3.76, "along b": 3.42, "along c": 3.41}, "birefringence_at_long_wavelengths": 0.189, "birefringence_at_589_nm": 0.351, "abbe_number": null, "onset_of_direct_absorption_at_1_per_μm_eV": 2.2, "onset_above_band_gap_eV": 0.18, "onset_of_direct_absorption_at_10_per_μm_eV": 2.83, "direct_absorption_at_589_nm_per_μm": 0.32, "efficiency_of_an_ideal_solar_cell_0.5_μm_thick_by_direct_absorption_percent": 17.1}, "ground_state": {"method": "r²SCAN+rVV10", "program": "our DFT code", "energy_above_hull_meV_per_atom": 14, "magnetic_order_without_4f_moments": "none"}, "notes_on_the_results": {"notes": ["Every transition is moved up by 0.57 eV, which makes the least direct gap 2.10 eV, as in HSE06. The band gap in HSE06 is 2.02 eV, and without phonons nothing is absorbed between the two.", "The transition across r²SCAN+rVV10's least direct gap, at the zone-boundary point k = (0, 1, 0), is weak: its Kane energy 2|p|²/m is 0.50 eV, as a mean over polarisations (1.5 along a, 0.00 along b and 0.00 along c). The first transition at that point whose mean Kane energy is 1 eV or more lies 0.73 eV higher.", "Some polarisation reaches 1 per μm at 2.11 eV, and at 2.38 eV all of them do, a spread of 0.27 eV. By axis, it is first reached at 2.11 eV along a, 2.38 eV along b and 2.28 eV along c.", "Up to 9 eV, the mean ε₂, smoothed by 0.1 eV, has peaks of 19 at 3.7 eV and 4.7 at 8.5 eV.", "Light of 589 nm lies above the direct gap, so the index there is the real part of a complex one, which we haven't tested and which can change fast with the wavelength. The mean index rises by 0.4780 from 656 to 486 nm, for an Abbe number of 5.3, which doesn't count, since the crystal absorbs at or near those wavelengths.", "Sunlight (AM1.5G) offers 14.1 mA/cm² above the band gap of 2.02 eV, of which a film 500 nm thick on a mirror, with no reflection at its front, absorbs 10.8 by direct transitions. With only the radiative loss of a perfect absorber with that gap, a film's efficiency would be 17.1%.", "Spin–orbit coupling, which is left out, narrows the least direct gap by an estimated 0.10 eV, and may move the onsets by as much.", "The remaining notes are on the crystal's structure and ground state.", "The ground state's band edges weren't searched for again with spin–orbit coupling, so its gap with that may be too wide."]}, "run_times": {"this_property": ["Our DFT code, HSE06 single point with band energies (12 atoms, 81 k-points, bands at 5 k-points): 6.1 min on 16 vCPUs (Intel Xeon).", "Our DFT code, r²SCAN+rVV10 single point with independent-particle optics (12 atoms, 81 k-points, 157 bands, k·p interpolation between the k-points): 2.8 min on 4 vCPUs (Intel Xeon).", "Our DFT code, r²SCAN+rVV10 single point with independent-particle optics (12 atoms, 81 k-points, 1 k-point for the optics, 32 empty bands): 61 s on 4 vCPUs (Intel Xeon).", "Together these used 1.9 vCPU-hours."]}}